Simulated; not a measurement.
{"formula": "LaB4", "space_group": "P4/mbm", "property": "relaxed structure and ground state", "method": {"name": "r²SCAN", "program": "ABINIT 10.8.3", "in_general": "The crystal is relaxed with density functional theory in ABINIT, a plane-wave PAW code, using r²SCAN, a meta-GGA functional, with spin. DFT starts from a learned potential's guess (PET-MAD or PET-OMat) where that lies near the starting structure, and from the starting structure too where the guess goes far. A few collinear magnetic orders are tried wherever a moment survives, and the relaxation keeps the starting symmetry unless such an order lowers it. All this is at 0 K, for perfectly ordered crystals, without zero-point energy, spin–orbit coupling, a Hubbard U or long-range dispersion forces. ABINIT's PAW files are the JTH set, which was made with PBE."}, "values": {"volume_Å3_per_atom": 11.26, "density_g_per_cm3": 5.37, "formation_energy_eV_per_atom": -0.615, "band_gap_eV": 0.0, "magnetic_order": "none"}, "structure": {"cell": {"a": 7.329, "c": 4.193}, "sites": [["La", "4g", 0.1833, 0.6833, 0], ["B", "4e", 0, 0, 0.2063], ["B", "4h", 0.411, 0.911, 0.5], ["B", "8j", 0.0388, 0.1729, 0.5]], "relaxed_in": "r²SCAN", "starting_structure": "a measured one from the Crystallography Open Database", "before_relaxation": {"space_group": "P4/mbm", "cell": {"a": 7.324, "c": 4.181}, "sites": [["La", "4g", 0.1834, 0.6834, 0], ["B", "4e", 0, 0, 0.2088], ["B", "4h", 0.4116, 0.9116, 0.5], ["B", "8j", 0.0394, 0.1743, 0.5]]}}, "measured": ["Measured at an unlisted temperature: a = 7.324 Å and c = 4.181 Å (Kato et al., Acta Crystallographica B, 1974; COD 2105437). The relaxed volume is 0.4% larger. In the measured cell, the relaxed fractional coordinates put every atom within 0.02 Å of its measured place."], "notes_on_the_results": {"notes": ["Relaxed LaB₄: space group P4/mbm, 20 atoms in the primitive cell, 11.26 Å³ per atom, 5.37 g/cm³", "Neighbours: La has 18 B at 2.82 to 3.16 Å and 5 La (4 at 3.79 and 1 at 3.80 Å). B1 has 5 B (1 at 1.73 and 4 at 1.79 Å) and 4 La at 2.82 Å. B2 has 3 B (2 at 1.78 and 1 at 1.84 Å) and 6 La (4 at 2.98 and 2 at 3.16 Å). B3 has 5 B (1 at 1.78, 2 at 1.79 and 2 at 1.84 Å) and 4 La (2 at 2.86 and 2 at 2.92 Å).", "Formation energy: −0.615 eV per atom, from double hcp La (space group P6_3/mmc) and α-rhombohedral B (space group R-3m).", "Magnetism: no moments survive from a start with parallel spins.", "Band gap (r²SCAN): none, as the valence and conduction bands overlap, by at least 0.64 eV. The density of states at the Fermi level, averaged over about 0.1 eV, is 0.11 per eV per atom."]}, "run_times": {"this_calculation": ["ABINIT, r²SCAN single point, 2 runs (20 atoms): 3.4 min (24 k-points, spin-polarised, light settings) and 4.5 min (192 k-points) on 16 vCPUs (AMD EPYC).", "The learned potential PET-OMat, finite-difference Hessian to precondition DFT's relaxation (20 atoms): 12 s on 4 vCPUs (AMD EPYC).", "ABINIT, r²SCAN relaxation (20 atoms, 80 k-points, 3 steps): 9.3 min on 16 vCPUs (AMD EPYC).", "ABINIT, r²SCAN single point with band energies (20 atoms, 192 k-points, bands at 301 k-points): 22 min on 16 vCPUs (AMD EPYC).", "Together these used 10 vCPU-hours."]}}